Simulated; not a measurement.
{"formula": "C11H8BrN3O", "space_group": "P-1", "property": "spin–orbit splittings at the band edges", "method": {"name": "r²SCAN with spin–orbit coupling", "program": "dft", "known_error": "In our tests on 11 semiconductors with no atom heavier than tellurium, r²SCAN's split-off energies were typically 5% under the measured ones (in Carrier and Wei, arXiv:cond-mat/0403409), while its gaps are usually too narrow, and its spin splittings have had only one test against measurement (Sakano et al., arXiv:1205.3005)."}, "notes": ["The bands, and so the gap, were made self-consistent with spin–orbit coupling, with no atom moved.", "The crystal has an inversion, which with time reversal keeps every level twofold, so no band's spins are split.", "Coordinates of k are in the reciprocal axes of the conventional cell.", "The remaining notes are on the crystal's structure and ground state.", "In a crystal of molecules, the gap in r²SCAN+rVV10 was typically 35 to 45% narrower than by G₀W₀ in our tests."], "values": {"r²SCAN_gap_without_the_coupling_eV": 2.34, "r²SCAN_gap_with_the_coupling_eV": 2.34, "valence_top_at": "zone-boundary point k = (0, 0.5, −0.5)", "conduction_bottom_at": "near k = (0.04, 0.48, −0.02)", "valence_spin_splitting_meV": 0, "valence_spin_splitting_coefficient_α_eV_Å": 0, "conduction_spin_splitting_meV": 0, "conduction_spin_splitting_coefficient_α_eV_Å": 0}, "structure": {"cell": {"a": 5.802, "b": 7.176, "c": 13.268, "alpha": 101.83, "beta": 96.92, "gamma": 110.95}, "sites": [["C", "2i", 0.0274, 0.297, 0.1391], ["C", "2i", 0.0542, 0.8106, 0.2954], ["C", "2i", 0.0674, 0.2552, 0.5435], ["C", "2i", 0.1203, 0.8072, 0.3991], ["C", "2i", 0.1893, 0.7469, 0.7306], ["C", "2i", 0.1919, 0.7313, 0.929], ["C", "2i", 0.2022, 0.7598, 0.6202], ["C", "2i", 0.1973, 0.2486, 0.7508], ["C", "2i", 0.3197, 0.3119, 0.591], ["C", "2i", 0.385, 0.3088, 0.6943], ["C", "2i", 0.4081, 0.7727, 0.7985], ["H", "2i", 0.1625, 0.2798, 0.4002], ["H", "2i", 0.2035, 0.3251, 0.1123], ["H", "2i", 0.201, 0.8626, 0.2521], ["H", "2i", 0.1908, 0.7261, 1.0101], ["H", "2i", 0.3166, 0.858, 0.4356], ["H", "2i", 0.4648, 0.3553, 0.546], ["H", "2i", 0.4188, 0.6451, 0.2699], ["H", "2i", 0.4182, 0.2025, 0.2297], ["O", "2i", 0.3999, 0.7857, 0.5892], ["N", "2i", 0.0176, 0.2602, 0.4385], ["N", "2i", 0.0292, 0.2889, 0.2386], ["N", "2i", 0.41, 0.7655, 0.8981], ["Br", "2i", 0.2926, 0.2462, 0.8925]], "relaxed_in": "r²SCAN+rVV10", "starting_structure": "a measured one from the Crystallography Open Database"}, "ground_state": {"method": "r²SCAN+rVV10", "program": "dft", "energy_above_hull_meV_per_atom": 286, "magnetic_order": "none"}, "notes_on_the_results": {"notes": ["Without the coupling, neither edge is a threefold level that lies clear of the other bands, so no split-off energy is given."]}, "run_times": {"this_property": ["r²SCAN single point, 2 runs (48 atoms): 5 s (24 k-points) and 13 s (96 k-points) on 16 vCPUs (AMD EPYC).", "r²SCAN single point with band energies, 3 runs (48 atoms, 24 k-points): from 11 s (bands at 59 k-points) to 20 s (bands at 88 k-points) on 16 vCPUs (AMD EPYC), summing to 42 s.", "r²SCAN+SOC single point with band energies (48 atoms, 24 k-points, with a search for the band edges over many further k-points): 26 s on 16 vCPUs (AMD EPYC).", "Together these used 23 vCPU-minutes."]}}